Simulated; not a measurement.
{"fragment": "CHNH2", "formula": "CH3N", "face": "θ-CuAl₂(001)", "about": "Part of a network of reactions for the thermal atomic layer deposition of CuAl2 on itself. The slab was cut from the crystal at rev-vdW-DF2's lattice (a = 6.044, c = 4.870 Å), and is 7.1 Å thick, with its lowest 55% of atoms held and Al outermost. In rev-vdW-DF2 it had the lowest surface energy of 29 endings of 9 low-index faces that aren't polar, each in its smallest cell, at chemical potentials midway between those of the film's equilibria with its two neighbouring solids. In rev-vdW-DF2's tests of this slab with Cl, CO and an adatom, a finer k-mesh than the energies' moved an energy of adsorption by up to 0.07 eV (5.8%), a wider cell (where the site was the same) by 0.02 eV (1.8%), and more held layers by 0.10 eV (8.0%), where the percentages are of those energies' mean size. The film is taken to be this form of the crystal, though it may grow in another, or be amorphous.", "method": "Plane-wave PAW DFT. rev-vdW-DF2 made the structures and vibrations, from starts that learned potentials proposed, and r²SCAN+rVV10, optB88-vdW and RPBE are single points on those structures. optB88-vdW is close kin to rev-vdW-DF2, so their agreement shows little, and RPBE has no dispersion, so it binds large fragments too weakly. A star marks what is adsorbed. Each fragment is alone in its cell on a clean face, where a film that grows is crowded and rough. Energies are electronic, with no zero-point energy unless they say so. The slab is Al64Cu24, with its lowest 48 atoms held, in a cell of 1.46 nm² by 22.5 Å, with a dipole correction. Its k-mesh is 3×3 for structures and 3×3 for energies, which are extrapolated from a Gaussian smearing of 0.2 eV. Each energy had a search for lower electronic states. rev-vdW-DF2's also tested for a magnet, and the other methods have spin only where it found one. Free molecules and solids were relaxed in rev-vdW-DF2 too, in cells and meshes of their own, and each method has one cutoff for them and the slab. Atoms count as bonded within 1.22 times the sum of their covalent radii plus 0.1 Å, and hollows of different stacking aren't told apart. Wavenumbers are with the slab held still, so by the reduced mass the stretch of a bond to one of its atoms is too low, by up to about half where that atom is much the lighter.", "search": "The learned potential PET-MAD relaxed 40 starts, which were made by docking it at random sites. It then tried 16 changes to the lowest. Another learned potential relaxed 96 more starts. DFT relaxed 2 of the proposed structures.", "known_errors": ["Against 9 binding energies of H, O and small molecules on Ru, Rh and Ir, derived from measurements, the mean absolute error was 0.33 eV (29% of the mean size) in rev-vdW-DF2, 0.49 (43%) in r²SCAN+rVV10, 0.33 (29%) in optB88-vdW and 0.29 (25%) in RPBE. In rev-vdW-DF2, all of them were too strong. RPBE's error is mostly that of NH₃ and two alkanes, which it binds too weakly or not at all. In rev-vdW-DF2, 7 differences between them of over 0.2 eV (0.61 on average) were 25% off, and 100% had the right sign. So rev-vdW-DF2 missed our pass mark (0.2 eV and 25%, with differences under 50% off and 85% right in sign). Trends between faces are barely tested. No measured case had a halogen, a precursor or a large ligand, or was on Mo or a compound.", "A random 75 early fragments were searched again, about three times as hard and from another seed. In rev-vdW-DF2 that found a state over 0.1 eV lower (3% of a mean formation energy) in 6 of them, by at most 0.8 eV. The larger ones among them had had about 50 to 65 starts on PET-MAD, where later ones have 112."], "formation_energy_eV": {"reaction": "CH4(g) + NH3(g) → CHNH2* + 2 H2(g)", "rev-vdW-DF2": 0.32, "r²SCAN+rVV10": 0.28, "optB88-vdW": 0.25, "RPBE": 0.99, "range": "0.74 eV, 161% of their mean size (0.07 eV without RPBE)", "signs": "agree"}, "in_rev-vdW-DF2": {"bonded": "C to 2 Al; N to 1 Al", "bonds_to_the_slab_Å": {"C1–Al(s)": [2.02, 2.02], "N3–Al(s)": [2.04]}, "own_bonds_Å": {"C1–H2": 1.1, "C1–N3": 1.51, "N3–H4": 1.03, "N3–H5": 1.03}, "bader_charge_e": -1.5, "bader_charges_e": {"C1": -1.03, "H2": 0.01, "N3": -1.19, "H4": 0.36, "H5": 0.36}, "work_function_eV": {"clean": 4.06, "with_it": 3.63}, "largest_move_of_a_slab_atom_Å": 0.19, "poses_and_their_eV_above_it_on_the_structures_mesh": [["C to 2 Al; N to 1 Al", 0.0], ["C to 2 Al; N to 1 Al", 0.43]], "structure_Å": "C1 0.00 0.00 1.39; H2 0.48 0.48 2.26; N3 -1.02 -1.03 1.84; H4 -1.75 -0.60 2.42; H5 -0.58 -1.77 2.41; Al(s) 1.27 -0.81 0.04; Al(s) -0.82 1.28 0.05; Al(s) -1.83 -1.84 0.15"}, "run_times": ["a search for a fragment's poses with the learned potential PET-MAD (93 atoms): 190 s on 16 vCPUs (AMD EPYC).", "relaxations with a learned potential, and not DFT (93 atoms): 14 s on one shared H100.", "rev-vdW-DF2 relaxation of a slab, 3 runs (88 to 93 atoms): 45 to 109 s each on 16 vCPUs (AMD EPYC).", "rev-vdW-DF2 single point on a slab, with a search for lower electronic states, 3 runs (88 to 93 atoms): 23 to 267 s each on 16 vCPUs (AMD EPYC).", "r²SCAN+rVV10 single point on a slab, with a search for lower electronic states, 2 runs (88 to 93 atoms): 96 to 204 s each on 16 vCPUs (AMD EPYC).", "optB88-vdW single point on a slab, with a search for lower electronic states, 2 runs (88 to 93 atoms): 29 to 54 s each on 16 vCPUs (AMD EPYC).", "RPBE single point on a slab, with a search for lower electronic states, 2 runs (88 to 93 atoms): 28 to 38 s each on 16 vCPUs (AMD EPYC).", "rev-vdW-DF2 force constants of an adsorbate by finite differences in the DFT code (93 atoms): 979 s on 16 vCPUs (AMD EPYC)."]}